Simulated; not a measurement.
{"material": "amorphous Nb₀.₆Zr₀.₄O₂.₃ on GaN", "family": "amorphous insulators on GaN and silicon carbide", "design": {"channel": "GaN", "host": "Nb", "guest": "Zr", "share": 0.4, "nitrogen": 0}, "what": "one cell of amorphous Nb₀.₆Zr₀.₄O₂.₃", "formula": "Nb18Zr12O69", "method": "Quenched from the melt with the learned potential PET-MAD, which also gave the vibrations, and relaxed with its cell in r²SCAN (our DFT code). The gap with vibrations is from one snapshot, so its difference from the gap at rest is noisy. A gap is at Γ. It passes over one filled level for every 20 anions, and up to as many empty ones that are spread over fewer than ten atoms. Our DFT code is version 0.2.0, and VASP is version 6.6.1, in our patched build r10. PET-MAD gives forces in two ways, as the gradient of its energy and by a quicker direct prediction, which needn't agree with it. This cell was quenched with the gradient, and the glasses in the method's own check against measurements with the direct forces. The optical permittivity is from r²SCAN in VASP.", "check_against_measurements": {"summary": "Barriers for holes were compared with 18 photoemission values from three groups, mostly of simple oxides on GaN. A change of insulator within one group's values was 0.63 eV off, against 1.03 eV for predicting no change, but among the metal oxides alone it was hardly better than predicting no change. Barriers for electrons failed the same check (1.6 eV off, no better than no change), and oxynitrides, the interface's own dipole and the other properties are unchecked.", "properties": {"barrier for holes": {"bar": "missed, with an error in a change of 0.63 eV, where 0.5 was allowed and predicting no change gives 1.03", "least_change_taken_as_resolved": "0.65 eV"}}, "failed": {"barrier for electrons": "an error in a change of 1.63 eV, against a bar of 0.50 and 1.60 for predicting no change"}}, "known_limit": "Against 12 measured cases on GaN and SiC, ten of this method's conduction edges were within about 0.8 eV, as often high as low. MgO's was about 3 eV too low, and that of an oxide of Al and Ti 1.5 eV too high. So a change in the barrier for electrons between insulators was no better than predicting none.", "caveats": ["By our own rule, a cell is partly crystallised if its cations' strongest Bragg peak is over half a perfect crystal's. Glassy ones have 0.15 to 0.4 of it, and some lie between.", "The hybrid's gaps of these glasses can miss those of real films by about 2 eV either way. Silica's is 9.9 eV against a measured 8.9 (Afanas'ev and Stesmans, 2000), and MgO's barriers on GaN are 2.3 eV for holes and 0.1 for electrons, against a measured 1.2 and 2.8 (Supardan and colleagues, 2019)."], "quench_ps": 13.8, "partly_crystallised": false, "density_g_cm3": 4.224, "optical_permittivity_zz": 4.123, "gap_ev": {"r2scan": 3.661, "hse06": 4.681, "dielectric_dependent_pbe0": 5.38, "dielectric_dependent_pbe0_with_vibrations": 5.058}, "cations": {"Nb": {"anions_around": 5.278, "median_bond_angstrom": 1.928}, "Zr": {"anions_around": 6.083, "median_bond_angstrom": 2.104}}, "largest_force_left_ev_angstrom": 0.041, "structure_from_learned_potential": {"lattice_angstrom": [[11.51, 0.0, 0.0], [0.0, 11.51, 0.0], [0.0, 0.0, 11.51]], "sites_fractional": [["O", 0.5685, 0.6103, 0.4409], ["O", 0.5916, 0.5787, 0.9595], ["O", 0.795, 0.4759, 0.8435], ["Nb", 0.628, 0.2729, 0.4094], ["Nb", 0.5911, 0.4661, 0.0788], ["O", 0.1641, 0.49, 0.7112], ["Zr", 0.653, 0.1008, 0.1227], ["Nb", 0.4454, 0.5421, 0.3466], ["O", 0.6448, 0.9512, 0.6333], ["O", 0.4229, 0.9889, 0.6846], ["Zr", 0.3294, 0.2865, 0.4314], ["O", 0.4932, 0.3832, 0.3736], ["O", 0.1551, 0.7108, 0.1838], ["Nb", 0.0209, 0.0324, 0.7942], ["O", 0.6848, 0.167, 0.525], ["O", 0.1455, 0.6528, 0.518], ["O", 0.1553, 0.3327, 0.1234], ["O", 0.6459, 0.1827, 0.2802], ["O", 0.2431, 0.8523, 0.5819], ["O", 0.7205, 0.8986, 0.8353], ["Nb", 0.315, 0.314, 0.092], ["Zr", 0.4872, 0.2089, 0.8714], ["O", 0.5699, 0.3616, 0.8109], ["O", 0.528, 0.988, 0.1579], ["O", 0.0729, 0.1834, 0.7545], ["O", 0.3116, 0.6291, 0.9984], ["O", 0.5928, 0.1351, 0.7465], ["O", 0.2949, 0.007, 0.212], ["Nb", 0.5669, 0.9378, 0.7897], ["O", 0.2404, 0.4093, 0.9105], ["Zr", 0.37, 0.9845, 0.0464], ["O", 0.5871, 0.2073, 0.017], ["Nb", 0.1068, 0.8202, 0.5075], ["O", 0.7612, 0.7829, 0.5287], ["Nb", 0.9155, 0.5954, 0.8981], ["Zr", 0.4953, 0.862, 0.2804], ["Zr", 0.7549, 0.1921, 0.699], ["O", 0.0637, 0.0916, 0.218], ["O", 0.0279, 0.4443, 0.4952], ["Nb", 0.0369, 0.248, 0.2074], ["O", 0.4823, 0.8057, 0.7979], ["O", 0.3965, 0.7077, 0.3138], ["Zr", 0.8161, 0.8875, 0.6705], ["Zr", 0.1904, 0.3107, 0.7643], ["Nb", 0.1685, 0.4956, 0.5465], ["Zr", 0.5121, 0.0582, 0.5543], ["O", 0.8006, 0.2319, 0.8608], ["O", 0.9112, 0.5033, 0.0299], ["O", 0.3149, 0.1076, 0.4428], ["O", 0.1282, 0.9498, 0.4033], ["O", 0.8246, 0.7167, 0.935], ["O", 0.7326, 0.3872, 0.3893], ["O", 0.5713, 0.5397, 0.2199], ["O", 0.9303, 0.2496, 0.0797], ["O", 0.995, 0.0225, 0.9513], ["O", 0.826, 0.6286, 0.2993], ["Zr", 0.8712, 0.8883, 0.977], ["Nb", 0.5522, 0.519, 0.8087], ["O", 0.3435, 0.5226, 0.2067], ["O", 0.4525, 0.3908, 0.0269], ["Zr", 0.3028, 0.8643, 0.7544], ["O", 0.6476, 0.5746, 0.6848], ["O", 0.3072, 0.4874, 0.4378], ["O", 0.2346, 0.3285, 0.5781], ["O", 0.9208, 0.6047, 0.7195], ["O", 0.0812, 0.6221, 0.9101], ["O", 0.015, 0.529, 0.2573], ["O", 0.8695, 0.0581, 0.6854], ["O", 0.3391, 0.2313, 0.7864], ["O", 0.9802, 0.8633, 0.5894], ["O", 0.4014, 0.5368, 0.7831], ["O", 0.933, 0.3027, 0.3159], ["O", 0.2878, 0.9073, 0.9277], ["O", 0.3589, 0.2746, 0.2361], ["O", 0.3402, 0.1711, 0.0173], ["O", 0.2517, 0.7013, 0.7653], ["O", 0.6492, 0.7914, 0.3026], ["Nb", 0.2307, 0.5739, 0.8634], ["Nb", 0.9867, 0.6897, 0.2314], ["O", 0.1679, 0.238, 0.3438], ["O", 0.9323, 0.8744, 0.8036], ["O", 0.009, 0.7646, 0.3659], ["O", 0.4982, 0.0226, 0.9182], ["Nb", 0.8805, 0.3448, 0.9532], ["O", 0.7702, 0.9955, 0.0615], ["Nb", 0.8008, 0.5101, 0.6675], ["Nb", 0.2025, 0.0691, 0.3273], ["O", 0.1552, 0.9642, 0.7576], ["Nb", 0.3063, 0.6774, 0.1536], ["O", 0.8124, 0.5584, 0.5074], ["O", 0.3952, 0.8155, 0.1255], ["O", 0.8063, 0.3503, 0.6408], ["O", 0.9365, 0.7922, 0.1149], ["Nb", 0.7144, 0.6865, 0.4125], ["O", 0.4983, 0.957, 0.419], ["O", 0.7232, 0.3866, 0.0724], ["O", 0.4814, 0.2287, 0.5112], ["Zr", 0.8992, 0.4647, 0.3728], ["O", 0.0082, 0.3653, 0.8676]]}, "structure_after_r2scan": {"lattice_angstrom": [[11.306, 0.132, 0.012], [0.132, 11.764, 0.152], [0.012, 0.152, 11.445]], "sites_fractional": [["O", 0.5634, 0.612, 0.4525], ["O", 0.5786, 0.5734, 0.9694], ["O", 0.7683, 0.4773, 0.8468], ["Nb", 0.6328, 0.2722, 0.4064], ["Nb", 0.5701, 0.472, 0.0951], ["O", 0.1771, 0.4909, 0.7078], ["Zr", 0.6615, 0.0837, 0.1334], ["Nb", 0.4599, 0.546, 0.3472], ["O", 0.6406, 0.959, 0.632], ["O", 0.4136, 0.996, 0.6817], ["Zr", 0.3304, 0.2926, 0.4208], ["O", 0.4961, 0.3836, 0.3629], ["O", 0.1642, 0.6917, 0.1696], ["Nb", 0.0178, 0.0454, 0.7964], ["O", 0.6891, 0.1718, 0.5282], ["O", 0.1476, 0.6539, 0.5182], ["O", 0.1457, 0.3396, 0.1209], ["O", 0.6524, 0.1765, 0.284], ["O", 0.25, 0.8447, 0.578], ["O", 0.7182, 0.8988, 0.8341], ["Nb", 0.3084, 0.3149, 0.0779], ["Zr", 0.4949, 0.2114, 0.8803], ["O", 0.5793, 0.3486, 0.7968], ["O", 0.5253, 0.9833, 0.158], ["O", 0.0754, 0.1956, 0.778], ["O", 0.3204, 0.6217, 0.9871], ["O", 0.5922, 0.1312, 0.7529], ["O", 0.3036, 0.9865, 0.2303], ["Nb", 0.5621, 0.9445, 0.7894], ["O", 0.2415, 0.4003, 0.9113], ["Zr", 0.3617, 0.9847, 0.0442], ["O", 0.6035, 0.1871, 0.0191], ["Nb", 0.1089, 0.821, 0.5047], ["O", 0.7536, 0.784, 0.536], ["Nb", 0.916, 0.5777, 0.9049], ["Zr", 0.4759, 0.866, 0.2821], ["Zr", 0.7497, 0.1975, 0.701], ["O", 0.0774, 0.097, 0.2137], ["O", 0.0259, 0.4513, 0.4989], ["Nb", 0.0378, 0.2515, 0.2085], ["O", 0.474, 0.8179, 0.8007], ["O", 0.3915, 0.7026, 0.3057], ["Zr", 0.8156, 0.8958, 0.6689], ["Zr", 0.2022, 0.3106, 0.7607], ["Nb", 0.1722, 0.4992, 0.5404], ["Zr", 0.5012, 0.0618, 0.5478], ["O", 0.8018, 0.2286, 0.8648], ["O", 0.8834, 0.5035, 0.0438], ["O", 0.3238, 0.1132, 0.4435], ["O", 0.1214, 0.9718, 0.4255], ["O", 0.8361, 0.712, 0.9173], ["O", 0.7355, 0.3865, 0.3868], ["O", 0.5968, 0.55, 0.2365], ["O", 0.917, 0.2488, 0.0893], ["O", 0.9945, 0.0149, 0.9522], ["O", 0.8379, 0.6496, 0.3129], ["Zr", 0.8732, 0.8778, 0.969], ["Nb", 0.5631, 0.5048, 0.8146], ["O", 0.3872, 0.5222, 0.1828], ["O", 0.4577, 0.3731, 0.0135], ["Zr", 0.2955, 0.8719, 0.752], ["O", 0.6411, 0.5712, 0.6859], ["O", 0.3059, 0.4887, 0.4244], ["O", 0.2381, 0.333, 0.5731], ["O", 0.9285, 0.5791, 0.723], ["O", 0.0833, 0.6037, 0.9166], ["O", 0.018, 0.5327, 0.26], ["O", 0.8708, 0.0661, 0.6856], ["O", 0.3473, 0.2263, 0.784], ["O", 0.9737, 0.8512, 0.5824], ["O", 0.4085, 0.5304, 0.7856], ["O", 0.9411, 0.3118, 0.3208], ["O", 0.2719, 0.9193, 0.9252], ["O", 0.3537, 0.2857, 0.2279], ["O", 0.3329, 0.1689, 0.0219], ["O", 0.2454, 0.7083, 0.7723], ["O", 0.6352, 0.7923, 0.3104], ["Nb", 0.235, 0.5725, 0.8545], ["Nb", 0.9959, 0.6911, 0.2311], ["O", 0.1694, 0.2367, 0.3441], ["O", 0.9359, 0.8839, 0.7972], ["O", 0.0431, 0.7795, 0.3497], ["O", 0.4885, 0.0245, 0.9183], ["Nb", 0.8546, 0.3428, 0.965], ["O", 0.7735, 0.975, 0.0677], ["Nb", 0.8007, 0.5037, 0.6704], ["Nb", 0.2056, 0.0693, 0.3336], ["O", 0.1471, 0.9765, 0.7354], ["Nb", 0.3195, 0.6742, 0.139], ["O", 0.8007, 0.5574, 0.5092], ["O", 0.3958, 0.8143, 0.1118], ["O", 0.8112, 0.3491, 0.6424], ["O", 0.9439, 0.7807, 0.1062], ["Nb", 0.7111, 0.6935, 0.4194], ["O", 0.4937, 0.9551, 0.4209], ["O", 0.6983, 0.3842, 0.0741], ["O", 0.4833, 0.2338, 0.5053], ["Zr", 0.8978, 0.4705, 0.3747], ["O", 0.9799, 0.3889, 0.8818]]}, "run_times": ["r²SCAN and HSE06 on the channel's crystal in our DFT code (4 atoms): 11 s on 16 vCPUs (Intel Xeon).", "melt and quench of the insulator on the channel with PET-MAD, 10 runs (276 atoms): 976 to 2,521 s each on 16 vCPUs (AMD EPYC, Intel Xeon).", "r²SCAN relaxation of the stack in our DFT code, 10 runs (366 atoms): 465 to 1,116 s each on 16 vCPUs (Intel Xeon).", "melt, quench and vibrations of the glass with PET-MAD, on its energy's gradient, 6 runs (99 atoms): 1,923 to 4,288 s each on 4 vCPUs (AMD EPYC, Intel Xeon).", "r²SCAN relaxation of the glass in our DFT code, 6 runs (99 atoms): 137 to 793 s each on 16 vCPUs (AMD EPYC).", "levels of the glass in our DFT code, once with HSE06 and twice with dielectric-dependent PBE0, 6 runs (99 atoms): 227 to 463 s each on 16 vCPUs (AMD EPYC)."]}